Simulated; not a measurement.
{"formula": "La2Ag3", "space_group": "Cmcm", "property": "magnetic ground state among collinear orders", "method": {"name": "r²SCAN", "program": "dft", "known_error": "On metals with no moment on V to Ni or in an f shell in our tests, it told rightly whether a magnet has a net moment or is an antiferromagnet in 4 of 7, gave moments to 7 of 18 that have no magnetic order, and made weak magnets' moments several times too large. Its competing phases and elements may have used any of our builds. Put on one zero, their energies agreed within 0.13 meV per atom in nine of ten, but about one magnetic run in fifty ended in another state."}, "notes": ["The moments are spins alone, and a site's is that within a sphere whose radius is about 0.4 of its atom's shortest bond.", "A label such as La1 counts that element's sites, in the structure's order."], "caution": "Some of these results are doubtful; see the notes after them.", "values": {"magnetic_order": "antiferromagnetic", "kind_of_order_is_decided_in_this_method": true, "net_moment_μB_per_formula_unit": 0.0, "site_moments_μB": {"La1": [0.02, -0.02], "La2": [0.12, -0.12]}, "list_of_orders": [{"order": "the ground state's order (spins opposed in none of the La2–La2 pairs at 3.97 Å and all at 12.21 Å)", "energy_meV_per_magnetic_atom": -3.3}, {"order": "parallel spins", "energy_meV_per_magnetic_atom": 0}, {"order": "spins opposed in half of the La2–La2 pairs at 3.97 Å and half at 12.21 Å", "energy_meV_per_magnetic_atom": 9.4}]}, "structure": {"cell": {"a": 3.842, "b": 29.02, "c": 4.738}, "sites": [["La", "4c", 0, 0.0717, 0.25], ["La", "4c", 0, 0.7937, 0.25], ["Ag", "4c", 0, 0.3821, 0.25], ["Ag", "4c", 0, 0.4764, 0.25], ["Ag", "4c", 0, 0.6715, 0.25]], "relaxed_in": "r²SCAN", "starting_structure": "a calculated one from the Alexandria database"}, "ground_state": {"method": "r²SCAN", "program": "dft", "energy_above_hull_meV_per_atom": 17}, "notes_on_the_results": {"notes": ["By their coarse meshes of k-points, the list's energies can be several meV off.", "Spins are parallel out to 11.53 Å, and opposed in 1/5 of the La2–La2 pairs at 12.21 Å and in none at 12.26 Å. Each spin is spread over several atoms or lies between them. The spin density's absolute value adds up to 0.50 μB per formula unit, and the moments within atomic spheres, without their signs, to 0.14. The state that counts as parallel spins has a net moment of 0.21 μB per formula unit, though part of that state's own spin density is opposed, so that its absolute value adds up to 0.48. DFT often gives a metal weak moments that the real one lacks, so this one's may not be real.", "This is the lowest state found from ten collinear starts. The list's distances and energies, per magnetic atom, are from rougher runs with fewer k-points, on the structure relaxed from parallel spins. With the full k-points, and relaxed only where that promised a gain, this state lies 3.2 meV per magnetic atom below parallel spins. Relaxing this order promised next to no gain, so its structure is the one to which the parallel start relaxed. Most of the moment lies outside the spheres of the atoms that count as magnetic, so these energies aren't couplings between those atoms' spins. The list leaves out the starts that lost their opposed spins, or that were compared only on other k-points. On the structure relaxed from parallel spins, this order lies 3.2 meV per magnetic atom below them with the full k-points, and 3.4 below them with a finer mesh. The atoms that count as magnetic here are half of the La."]}}